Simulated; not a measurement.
{"formula": "HgAu2Se2", "space_group": "C2/m", "property": "band gap", "method": {"name": "HSE06, without phonons or spin–orbit coupling, but for the values that name the coupling", "program": "dft", "known_error": "In our tests on 150 semiconductors to which it gave 1 to 4 eV, HSE06 missed the measured gap by 0.3 eV on average, and was up to about 1 eV too narrow in ionic ones."}, "notes": ["The change that spin–orbit coupling makes to the gap is from HSE06 made self-consistent with it.", "In our tests on 16 gaps under 4 eV, HSE06 with the coupling was 0.2 eV narrower than measured on average, and it can be 1 eV narrower in an ionic crystal.", "Coordinates of k are in the reciprocal axes of the conventional cell."], "values": {"band_gap_eV": 2.06, "gap_type": "direct", "valence_top_at": "zone-boundary point k = (1, 0, 0)", "conduction_bottom_at": "zone-boundary point k = (1, 0, 0)", "least_direct_gap_eV": 2.06, "band_gap_with_spin_orbit_eV": 1.95, "gap_type_with_spin_orbit": "indirect", "least_direct_gap_with_spin_orbit_eV": 2.03}, "structure": {"cell": {"a": 7.832, "b": 7.236, "c": 4.694, "beta": 103.47}, "sites": [["Hg", "2a", 0, 0, 0], ["Au", "4f", 0.25, 0.25, 0.5], ["Se", "4i", 0.2888, 0, 0.8532]], "relaxed_in": "r²SCAN+rVV10", "starting_structure": "a calculated one from the Open Quantum Materials Database"}, "ground_state": {"method": "r²SCAN+rVV10", "program": "dft", "energy_above_hull_meV_per_atom": 37, "band_gap_eV": 1.51, "band_gap_with_spin_orbit_eV": 1.49, "magnetic_order": "none"}, "run_times": {"this_property": ["HSE06 single point with band energies, 2 runs (5 atoms, 75 k-points): 11 s (bands at 1 k-point) and 17 s (bands at 5 k-points) on 16 vCPUs (Intel Xeon).", "HSE06 single point (5 atoms, 32 k-points): 8 s on 16 vCPUs (Intel Xeon).", "HSE06+SOC single point (5 atoms, 32 k-points): 38 s on 16 vCPUs (Intel Xeon).", "Together these used 20 vCPU-minutes."]}}